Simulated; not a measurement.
{"formula": "Rb2Co3S4", "space_group": "Ibam", "property": "lattice thermal conductivity", "of": {"temperature_K": 600}, "method": {"name": "the phonons' Boltzmann equation with three-phonon, four-phonon and isotope scattering but none by spins, and wave-like tunnelling between branches, on forces from r²SCAN", "program": "The DFT code, phono3py 4.13 and FourPhonon 1.3, with our own scripts for the force constants", "known_error": "In our tests near 300 K, some in PBEsol, crystals that were too anharmonic for this method or had imaginary modes came out at 0.3 to 4 times the measured value."}, "notes": ["The crystal is taken as perfectly ordered, and any mixing of its elements on one kind of site, as in a solid solution, would usually lower the conductivity, and greatly if their masses differ widely.", "An element's sites are numbered in the order in which the structure lists them.", "Wavevectors q are in the reciprocal axes of the conventional cell.", "The remaining notes are on the crystal's structure and ground state.", "r²SCAN's large moments can open a gap in a chalcogenide or pnictide of Fe, Co or Ni that is really a metal, as FeSe is, though a real gap may also be over twice as wide.", "r²SCAN can choose the wrong magnetic order, or give one to a crystal that really has none."], "caution": "Some of these results are doubtful; see the notes after them.", "structure": {"cell": {"a": 5.568, "b": 11.051, "c": 13.331}, "sites": [["Rb", "8j", 0.2339, 0.3786, 0], ["Co", "4a", 0, 0, 0.25], ["Co", "8g", 0, 0.2656, 0.25], ["S", "16k", 0.2242, 0.1314, 0.1557]], "relaxed_in": "r²SCAN", "starting_structure": "a calculated one from the Materials Project"}, "values": {"conductivity_W_per_m_K": null}, "ground_state": {"method": "r²SCAN", "program": "dft", "energy_above_hull_meV_per_atom": 0, "magnetic_order": "antiferromagnetic"}, "notes_on_the_results": {"notes": ["The conductivity isn't settled, since in displacements as large as thermal motion's at 600 K the cubic forces are 34.1% of the harmonic ones, and we trust force constants of the lattice at rest only up to 30%. Its phonons' widths are on average 4.1% of their frequencies. The fitted force constants give no imaginary phonon.", "The solution itself came to 1.03 W/(m K), as a mean over directions. That and the figures below may be far off, and count as no values. In our tests, crystals that were too anharmonic mostly came out at 0.4 to 0.9 times their measured conductivities, but CuI at 4 times. The force constants were fitted to the forces in 40 randomly displaced supercells, with Born charges found by perturbation theory with PBEsol+U, on the crystal as relaxed in that, with a U of 3.32 eV on Co.", "By direction, the solution came to 1.21 W/(m K) along a, 1.17 along b and 0.72 along c.", "The forces are those of the antiferromagnetic state that was calculated, at 0 K. Its spins then have less symmetry than the crystal, so the fit averages the force constants over their domains, and misses the harmonic forces by 2.8%. Heat that the spins carry is left out, and so is their scattering of phonons. That scattering would lower the lattice's part, above all where the spins are disordered. In our test at 300 K, MnF₂, MnO and MnTe, and NiO and Fe₂O₃ with a U, came out at 0.7 to 1.4 times their measured conductivities, but Cr₂O₃ at 3.4 times.", "The heat capacity is 1.78 MJ/(m³ K). In displacements as large as classical thermal motion's, the cubic forces are 34% of the harmonic ones. The strongest bonds set that figure, which says little of a loosely held atom. Over all the modes, most of which carry little heat, the phonons' widths are on average 4.1% of their frequencies, and would be 2.6% without four-phonon scattering. Four-phonon collisions make 24% of the scattering of those that carry the heat.", "Half of the heat is carried by phonons below 46 cm⁻¹, and nine tenths below 127, in a spectrum that reaches 338 and whose widest gap runs from 167 to 209. Half is carried by free paths of over 7.5 nm, in modes that hold 1.4% of the heat capacity. Half is carried by phonons that are faster than 2.0 km/s, and half by those that live longer than 3.9 ps. These medians follow whichever modes still carry the heat, so more scattering can raise them.", "By frequency, in steps of 20 cm⁻¹ from zero, the shares of the heat are 14, 28, 26, 8, 6, 6, 5 and 4%, with 3% above 160. By branch, counted from the lowest at each wavevector, the first 6 carry 18, 22, 23, 5, 3 and 1%, and the other 48 together 28%.", "These are the 8 modes with the largest shares of the heat on this mesh of 450 wavevectors, each with its number of equivalent wavevectors, its frequency, speed and lifetime, and their joint share: branch 3 at q = (0, 0, 1/5), ×2, 18 cm⁻¹, 3.5 km/s, 30 ps, 3.0%; branch 3 at q = (1/9, 1/5, 0), ×4, 37 cm⁻¹, 3.9 km/s, 8.8 ps, 2.5%; branch 3 at q = (0, 1/5, 0), ×2, 24 cm⁻¹, 3.9 km/s, 15 ps, 2.4%; branch 3 at q = (1/9, 1/5, 1/5), ×8, 40 cm⁻¹, 3.7 km/s, 4.6 ps, 2.0%; branch 1 at q = (0, 1/5, 1/5), ×4, 16 cm⁻¹, 2.0 km/s, 28 ps, 2.0%; branch 2 at q = (1/9, 1/5, 2/5), ×8, 29 cm⁻¹, 2.0 km/s, 17 ps, 1.9%; branch 3 at q = (1/9, 0, 0), ×2, 25 cm⁻¹, 3.7 km/s, 11 ps, 1.9%; branch 2 at q = (1/9, 0, 0), ×2, 17 cm⁻¹, 2.5 km/s, 23 ps, 1.6%. The modes nearest Γ also stand for the longer waves that the mesh misses, so their shares, and those of the lowest frequencies, depend on the mesh. The four-phonon rates are sampled at random, so the lifetime and share of a mode that is scattered mostly that way can be far off.", "It would be 31% higher without four-phonon scattering, the same with one isotope of each element, and 1% lower by relaxation times, which treat every collision as resisting the flow. Tunnelling between modes gives 21% of it, or 0.22 W/(m K), which is left out of the shares of the heat above. Our own correction for the longest sound waves, which phono3py's mesh samples poorly, gives 8% of the conductivity. In grains of 100 nm, whose walls scatter every phonon, it is 0.92 W/(m K), or 89% as much. That includes 0.22 W/(m K) of tunnelling, which was calculated again with the walls' scattering added to the modes' widths. Of the heat in those grains, tunnelling aside, half is carried below 49 cm⁻¹ and nine tenths below 130, and the lowest three branches carry 58%. With tunnelling, the conductivity within such a grain is 1.10 W/(m K) along a, 1.05 along b and 0.62 along c. Tunnelling isn't calculated again for the mean values without four-phonon scattering and with one isotope of each element, but is held at 0.22 W/(m K).", "By the fitted force constants, the lowest optical mode at Γ is 63 cm⁻¹, with 77% of its kinetic energy on Rb and 16% on Co (16% on Co2); and the lowest mode of the waves that double the cell, at q = (0, 1/2, 1/2), is 38 cm⁻¹, with 45% of its kinetic energy on Rb, 30% on Co (21% on Co2) and 25% on S. Under 40 cm⁻¹ the fit can be off by tens of cm⁻¹, and can hide a weak instability. A mode can be low because its atoms are heavy, so these shares needn't show which atom is held most loosely.", "At 600 K its phonons are strongly damped. Heat then also shifts their frequencies, which is left out, and can change the value by a third or more.", "A separate calculation of its harmonic spectrum, by frozen waves, found no imaginary mode at its own wavevectors.", "The remaining notes are on the crystal's structure and ground state.", "A non-collinear magnetic order, of which none was calculated, is likely to be lower.", "In its magnetic order, a distortion strains the crystal by up to 0.4% and shifts atoms by up to 0.03 Å, which is averaged out in the structure that is given."]}, "run_times": {"this_property": ["Drawing of randomly displaced supercells: 3 s on 4 vCPUs (AMD EPYC).", "r²SCAN single point, 44 runs (spin-polarised): from 42 s (108 atoms, 2 k-points) to 8.1 min (180 atoms, 2×2×2 k-mesh) on 16 vCPUs, summing to 95 min.", "PBEsol+U single point, 2 runs (36 atoms, 12 k-points, spin-polarised): 28 to 29 s each on 4 vCPUs (AMD EPYC).", "PBEsol+U single point (36 atoms, 45 k-points, spin-polarised): 29 s on 16 vCPUs (AMD EPYC).", "PBEsol+U search for the lowest filling of the orbitals (36 atoms, 9 k-points, spin-polarised, light settings): 78 s on 16 vCPUs (AMD EPYC).", "PBEsol+U relaxation (36 atoms, 12 k-points, spin-polarised, 5 steps): 23 s on 16 vCPUs (AMD EPYC).", "PBEsol+U single point with band energies, 2 runs (36 atoms, 45 k-points, spin-polarised): 70 s (bands at 60 k-points) and 70 s (bands at 47 k-points) on 16 vCPUs (AMD EPYC).", "PBEsol+U DFPT permittivity and Born charges with their ground state (36 atoms, 32 k-points, further k-points of its own for the field's response, spin-polarised): 5.2 min on 16 vCPUs (AMD EPYC).", "phono3py and FourPhonon, phonon Boltzmann transport with three-phonon scattering and randomly sampled four-phonon processes, after a fit of force constants to given forces (18 atoms, 450 three-phonon q-points): 4.0 min on 16 vCPUs (AMD EPYC).", "Together these used 29 vCPU-hours."]}}